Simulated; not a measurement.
{"formula": "Sb2Te3", "space_group": "R-3m", "property": "a dopant's or impurity's charge states, levels and formation energy", "of": {"defect": "Sr on Sb's site"}, "series": ["Guests on Sb's site in Sb2Te3 (R-3m)", "Sr on Sb's site in different crystals"], "results": {"r²SCAN+rVV10": {"method": {"name": "r²SCAN+rVV10 supercell at one k-point, searched from several starting structures in PBEsol, corrected for its size, and set against HSE06's band edges, with the energies of the states that are stable or nearly so from a larger supercell of 95 atoms at four k-points", "program": "VASP 6.6.1 for the supercells and the alignment of the band edges, and our DFT code for the host's permittivities, gap in HSE06 and competing phases, with our own scripts for the search, the relaxations and the size correction", "known_error": "As it's run here, 23 levels of single acceptors were 0.20 eV from measured ones on average, or 48% of their mean depth, and mostly too deep. It gave no value for 1 more, which may be the harder ones. For impurities of all sorts it missed our pass mark in Ge, since it lacked over a fifth of the levels and it often mistook the change from one guest to another: 29 levels were 24% of the gap off on average, and mostly too high. The tests of the method as it's run here weren't blind: the calculation, and our rules for which values count, were refined after results on those cases had been seen, though nothing was fitted to them. With earlier builds and no larger supercell, a blind test missed our pass mark on 15 acceptors, whose depths were 0.20 eV from measured ones on average (75% of the mean depth), and mostly too large. Formation energies were checked only for 8 interstitial 3d metals in Si, and were 0.43 eV (16%) from measured ones on average, and mostly too low.", "formation_energies": "They are VASP's, all lowered by 0.02 eV, which is our DFT code's difference from it on single points at a charge of −1, each with its own elements. That is because VASP's PAW files here are lighter."}, "values": {"host_band_gap_in_HSE06_eV": 0.43, "stable_charges": [0, -1], "transition_levels": [{"charges": "0/-1", "rests_on": "a hydrogen-like model with r²SCAN's band mass", "above_valence_band_eV": 0.0, "below_conduction_band_eV": 0.43, "kind": "shallow acceptor"}], "formation_energy_with_fermi_level_at_valence_band_top_eV": {"0": 0.63, "-1": 0.63}, "formation_energy_with_fermi_level_in_mid_gap_eV": 0.41, "growth_for_these_energies": {"favours_the_defect": "most", "chemical_potentials_from_elements_at_0_K_eV": {"Sr": -4.04, "Sb": -0.33}, "in_equilibrium_with": ["elemental Te", "solid SrTe from the Materials Project"]}}, "bader_charges": {"method": "Bader's partition of r²SCAN+rVV10's density in our DFT code, on VASP's structures and spins, in units of e. They are usually much smaller than formal charges.", "by_the_cell's_charge": {"−1": {"guest": 1.42, "atom_that_it_replaces": 0.59, "nearest_neighbours": [{"element": "Te", "count": 6, "mean_charge": -0.61, "in_the_perfect_crystal": -0.42}]}}}, "second_code": {"method": "Our DFT code repeated the stable states in r²SCAN+rVV10 as single points on VASP's structures and spins, with its own PAW files and its own energies of the elements. It then searched each for a lower electronic state, with the spin free and the atoms held. The structures, the band edges, any change in a larger supercell and any hydrogen-like estimate are taken from the first calculation, so those aren't checked.", "formation_energy_from_the_elements_in_mid_gap": {"VASP_eV": -3.28, "dft_eV": -3.3, "difference_as_percent": -0.7}, "search_by_charge": {"−1": "It found no state more than 0.05 eV lower."}}}, "HSE06": {"method": {"name": "HSE06 supercell at one k-point, with the atoms relaxed from where r²SCAN+rVV10 left them after a search in PBEsol, and corrected for its size, with r²SCAN+rVV10's changes of energy in a larger supercell of 95 atoms at four k-points", "program": "Our DFT code, after the semilocal runs in VASP 6.6.1, with our own scripts for the search, the relaxations and the size correction", "known_error": "As it's run here, 22 levels of single acceptors were 0.12 eV from measured ones on average, or 29% of their mean depth. It gave no value for 2 more, which may be the harder ones. For impurities of all sorts it missed our pass mark in Ge, since it lacked over a fifth of the levels and it often mistook the change from one guest to another: 30 levels were 24% of the gap off on average, and mostly too high. The tests of the method as it's run here weren't blind: the calculation, and our rules for which values count, were refined after results on those cases had been seen, though nothing was fitted to them."}, "values": {"host_band_gap_eV": 0.47, "stable_charges": [0, -1], "transition_levels": [{"charges": "0/-1", "rests_on": "a hydrogen-like model with r²SCAN's band mass", "above_valence_band_eV": 0.0, "below_conduction_band_eV": 0.47, "kind": "shallow acceptor"}]}}, "DD-RSH-CAM": {"method": {"name": "DD-RSH-CAM supercell at one k-point, with the atoms relaxed from where r²SCAN+rVV10 left them after a search in PBEsol, and corrected for its size, with r²SCAN+rVV10's changes of energy in a larger supercell of 95 atoms at four k-points", "program": "Our DFT code, after the semilocal runs in VASP 6.6.1, with our own scripts for the search, the relaxations and the size correction", "known_error": "As it's run here, 20 levels of single acceptors were 0.53 eV from measured ones on average, or 122% of their mean depth, and mostly too deep. We count that as a miss. It gave no value for 4 more, which may be the harder ones. For impurities of all sorts it missed our pass mark in Ge, since it lacked over a fifth of the levels and it often mistook the change from one guest to another: 30 levels were 23% of the gap off on average, and mostly too high. The tests of the method as it's run here weren't blind: the calculation, and our rules for which values count, were refined after results on those cases had been seen, though nothing was fitted to them."}, "values": {"host_band_gap_eV": 0.28, "stable_charges": [0, -1], "transition_levels": [{"charges": "0/-1", "rests_on": "a hydrogen-like model with r²SCAN's band mass", "above_valence_band_eV": 0.0, "below_conduction_band_eV": 0.28, "kind": "shallow acceptor"}]}}}, "agreement": "The functionals r²SCAN+rVV10, HSE06 and DD-RSH-CAM agree that this defect can turn negative (an acceptor level), and that it is stable at a charge of 0 and −1. A level counts here however deep it is, and needn't dope the crystal. The one level that can be compared is (0/−1): r²SCAN+rVV10, HSE06 and DD-RSH-CAM make it shallow by the same hydrogen-like model, and differ by under 1% of the gap. These results aren't independent: the hybrids start from r²SCAN+rVV10's structures and spins, or from each other's, and try no other charge, and r²SCAN+rVV10 takes HSE06's band edges.", "formation_energy_from_the_elements_in_mid_gap": {"about": "The guest comes from its element at 0 K, and any atom that it replaces returns to its own, so no compound limits their chemical potentials. The Fermi level is in the middle of HSE06's gap, and each method has its own lowest charge there. The elements have r²SCAN's structures and magnetic orders in each method, but for weak moments and moves worth under 0.05 eV, and any change that r²SCAN found in a larger supercell is added in each. Unless it's noted otherwise, the r²SCAN and rev-vdW-DF2 values are VASP's, shifted by our DFT code's difference from it on single points in r²SCAN. The HSE06 value comes from the same code and supercells as its levels, with no dispersion forces. The rev-vdW-DF2 value comes from single points in VASP on r²SCAN's structures and spins, at each charge within 0.5 eV of the lowest in r²SCAN. HSE06's and rev-vdW-DF2's formation energies haven't been checked against measurements.", "r²SCAN+rVV10": {"program": "VASP, shifted towards our DFT code", "charge": -1, "energy_eV": -3.3}, "HSE06": {"program": "our DFT code", "charge": -1, "energy_eV": -3.25, "by_charge_with_fermi_level_at_valence_band_top_eV": {"−1": -3.01}}, "rev-vdW-DF2": {"program": "VASP, shifted towards our DFT code", "charge": -1, "energy_eV": -2.88}, "agreement": {"on_the_sign": "they agree", "spread_eV": 0.42, "spread_as_percent_of_the_mean_size": 13}}, "explaining_quantities": {"about": "These are for the first supercell, and the charges that came out stable, except those whose energy is only an estimate. Each functional relaxes from the last one's structure, and stops once it's predicted to gain under 8 meV more (16 in r²SCAN, after its first step), so distances may be a few hundredths of an Å off its own minimum, or still the last one's. One k-point can split bonds that should be equal, by as much as 6% for a soft centre in a narrow gap, and so a splitting of that size doesn't show a real distortion. A guest's move off its site may be false too. Orbitals are Kohn–Sham ones at the supercell's one k-point, which misses the band edges, and count from that functional's own valence-band top with no correction for the cell's charge, so they aren't transition levels. The nearest atoms needn't all be bonded.", "host_band_edges_on_r²SCAN+rVV10's_structure_with_the_mean_potentials_aligned": {"r²SCAN+rVV10": {"valence_band_top_eV": 0.0, "conduction_band_bottom_eV": 0.26}, "HSE06": {"valence_band_top_eV": -0.16, "conduction_band_bottom_eV": 0.27}}, "host_static_permittivity_in_r²SCAN_principal_values": [32.1, 232.4, 232.4], "r²SCAN+rVV10": {"moments_and_shares": "within VASP's atomic spheres", "nearest_atoms_of_the_replaced_atom_Å": {"Te": [2.98, 3.01, 3.02, 3.16, 3.17, 3.17]}, "by_charge": {"-1": {"no_atom_moved_in_this_functional": true, "nearest_atoms_Å": {"Te": [3.22, 3.23, 3.24, 3.24, 3.26, 3.26]}, "guest_off_its_site_Å": 0.01, "largest_move_of_a_host_atom_Å": 0.25, "the_cell's_moment_μB": 0, "highest_filled_orbital": {"eV": -0.28, "percent_on_the_guest": 1}, "lowest_empty_orbital": {"eV": 0.43, "percent_on_the_guest": 0}}}}, "HSE06": {"moments_and_shares": "Hirshfeld's and Voronoi's, in our DFT code", "nearest_atoms_of_the_replaced_atom_Å": {"Te": [2.97, 3.0, 3.0, 3.15, 3.16, 3.16]}, "by_charge": {"-1": {"nearest_atoms_Å": {"Te": [3.24, 3.24, 3.24, 3.25, 3.25, 3.26]}, "guest_off_its_site_Å": 0.02, "largest_move_of_a_host_atom_Å": 0.29, "the_cell's_moment_μB": 0, "highest_filled_orbital": {"eV": -0.27, "percent_on_the_guest": 1}, "lowest_empty_orbital": {"eV": 0.7, "percent_on_the_guest": 0}}}}, "DD-RSH-CAM": {"moments_and_shares": "Hirshfeld's and Voronoi's, in our DFT code", "nearest_atoms_of_the_replaced_atom_Å": {"Te": [2.97, 3.0, 3.01, 3.16, 3.17, 3.17]}, "by_charge": {"-1": {"nearest_atoms_Å": {"Te": [3.23, 3.23, 3.24, 3.24, 3.25, 3.26]}, "guest_off_its_site_Å": 0.01, "largest_move_of_a_host_atom_Å": 0.27, "the_cell's_moment_μB": 0, "highest_filled_orbital": {"eV": -0.28, "percent_on_the_guest": 1}, "lowest_empty_orbital": {"eV": 0.52, "percent_on_the_guest": 0}}}}}, "structure": {"host": {"relaxed_in": "r²SCAN+rVV10", "relaxed_by": "our DFT code", "cell": {"a": 4.286, "c": 30.922}, "sites": [["Sb", "6c", 0, 0, 0.3973], ["Te", "3a", 0, 0, 0], ["Te", "6c", 0, 0, 0.2145]], "starting_structure": "a measured one from the Crystallography Open Database"}, "defect_in_r²SCAN+rVV10": {"supercell_vectors_Å": [[10.716, -3.712, 0.0], [-4.286, 2.475, -10.307], [0.0, 14.849, 0.0]], "the_16_nearest_atoms_from_the_guest_by_charge_Å": {"-1": [["Te", 2.3, -1.32, 1.83], ["Te", -2.34, -1.32, 1.79], ["Te", -2.2, 1.27, -2.01], ["Te", 2.2, 1.27, -2.02], ["Te", -0.04, 2.72, 1.79], ["Te", 0.0, -2.54, -2.05], ["Sb", 2.11, 3.71, 0.01], ["Sb", -4.27, -0.03, 0.02], ["Sb", 2.16, -3.71, 0.04], ["Sb", 4.3, -0.06, 0.08], ["Sb", -2.13, 3.74, 0.04], ["Sb", -2.2, -3.7, 0.05], ["Sb", 0.01, 2.47, -3.95], ["Sb", 2.14, -1.24, -3.96], ["Sb", -2.14, -1.24, -3.98], ["Te", 4.25, 2.49, 1.71]]}}}, "notes": {"on all the methods": ["Charges from +1 to −1 were calculated, in a supercell of 50 atoms whose images lie 11.3 Å apart. There, at one mean-value k-point, away from Γ, VASP relaxed 19 defect structures with PBEsol, and then, with r²SCAN+rVV10, the best at each charge that the defect held. A relaxation stops, often at its first step in the second functional, once it is predicted to gain under 4 meV more in the first or 8 meV in the second (16 after its first step), and that gain is counted. One that runs out of steps may have up to 50 meV left. The size correction (after Kumagai and Oba) uses a static permittivity of 32 to over 200 by axis. Across a direct gap of only 0.29 eV that permittivity may be too large, and so the correction too small. It may also be unconverged. Of the structures in PBEsol, 4 began from random distortions, at a charge of −1. Where PBEsol left other forms near the best there, the lowest few were relaxed in r²SCAN+rVV10 too. That stage found no clearly lower state that is counted.", "Only the nearest neighbours are listed, so longer bonds may be left out.", "Every value leaves out spin–orbit coupling, which in r²SCAN+rVV10 narrows the host's gap by 0.16 eV (59%).", "The host was relaxed with its symmetry kept. On a coarser k-mesh that both codes took, VASP's gap with the supercell's PAW files differs from our DFT code's in HSE06 by −0.080 eV (−18.4%), and in DD-RSH-CAM by −0.078 eV (−27.9%). The conduction-band bottom is set by our DFT code's gap, so depths below it from VASP's cells would change by as much against VASP's own.", "DD-RSH-CAM's share of exact exchange comes from the electronic permittivity in r²SCAN, and wasn't made self-consistent. Fitted to the screening in the random-phase approximation on r²SCAN's bands, its inverse range is 1.18 Å⁻¹.", "Spin–orbit coupling closes the host's gap in r²SCAN, or nearly does, and may invert its bands, so that gap's change may understate how far the edges move.", "The search can still miss a lower structure. In 91 settled defects of a random sample, twelve further random starting structures at each charge that they held lowered the least energy at some Fermi level by over 0.1 eV in 11, in r²SCAN's first supercell. The median of those falls was 0.4 eV (17% of the gap), and the largest 1.9 eV. Counting unstable charges too, 27 of 424 states fell by over 0.1 eV. This record's values include no such further random structures.", "To scale any error here, 0.1 eV is 23% of this crystal's gap in HSE06. The tests and other runs of ours that the methods' notes cite mostly used earlier builds of the programs."], "on r²SCAN+rVV10": ["Aligned by the mean electrostatic potential, HSE06's valence-band top lies 0.16 eV below r²SCAN+rVV10's, and its conduction-band bottom 0.02 eV above r²SCAN+rVV10's, whose gap is 0.26 eV with the supercell's settings. Unless it is said below, a deep level stays put while those edges move, so its depth changes by that edge's shift.", "With r²SCAN+rVV10, VASP also relaxed the states that are stable or nearly so in a larger supercell, of 95 atoms whose images lie 14.9 Å apart, and corrected them likewise. That changed their energies by +0.06 eV at −1. In that cell they and the perfect crystal were last relaxed with four k-points in place of one, which by itself changed their energies by up to 0.12 eV. The results include those changes, while the structures are the first cell's. Any other charge takes the change of the nearest one that was repeated. Counting from the valence-band top, the first cell alone gave (0/−1) shallow, under 0.01 eV from the valence-band top by a hydrogen-like model.", "The level (0/−1) is shallow: no deeper state of its hole was found by a search that began in PBEsol, and a hydrogen-like model with a calculated band mass of 0.13 free-electron masses binds it by under 0.01 eV.", "At a charge of −1, it has 6 Te at 3.22 to 3.26 Å, where Sb had 6 Te at 3.00 to 3.17 Å.", "The chemical potentials rest on energies at 0 K in r²SCAN+rVV10, by our DFT code, of the elements, the host and any competing phases, each relaxed within its symmetry and searched for lower magnetic states in small cells. Those phases were picked from lists of known and predicted crystals by earlier calculations and learned potentials' estimates, so one may have been missed. Unmeasured cells that seem to be only the host with a little of the guest weren't counted."], "on HSE06": ["Our DFT code then relaxed the perfect cell and two of the defect's structures in HSE06, on the same lattice but without dispersion forces. The perfect cell's atoms moved by up to 0.03 Å, which gained 0.04 eV, and the defect's structures were given the same moves beforehand. The valence-band top and the gap of 0.47 eV are HSE06's by our DFT code for the crystal's own cell, whose atoms were relaxed likewise, but on a k-mesh and with its symmetry kept. That widened the gap by 0.04 eV.", "At each structure's end our DFT code searched for a lower electronic state, with the net spin free. The atoms were held in that search, so it can miss a state that is lower only once they have moved. For the states that count it found none more than 0.03 eV lower.", "With r²SCAN+rVV10, VASP also relaxed the states that are stable or nearly so in a larger supercell, of 95 atoms whose images lie 14.9 Å apart, and corrected them likewise. That changed their energies by +0.06 eV at −1. In that cell they and the perfect crystal were last relaxed with four k-points in place of one, which by itself changed their energies by up to 0.12 eV. HSE06 wasn't run in that cell, and its energies at those charges are given the same changes. Any other charge takes the change of the nearest one that was repeated.", "As the Fermi level rises through the gap, the defect's charge goes from 0 to −1. (0/−1) is shallow: no deeper state of its hole was found, and a hydrogen-like model with a calculated band mass of 0.13 free-electron masses binds it by under 0.01 eV. No positive state was found to be stable in the gap.", "Counting from the valence-band top, the study from r²SCAN+rVV10's energies, in HSE06's gap of 0.43 eV on r²SCAN's structure, has (0/−1) shallow, under 0.01 eV from the valence-band top by a hydrogen-like model.", "At a charge of −1, it has 6 Te at 3.24 to 3.26 Å, where Sb had 6 Te at 2.99 to 3.16 Å.", "In HSE06 some of the charge is in a band at a charge of 0, so that state is left out.", "The defect's own relaxation in HSE06 gained 0.01 eV at −1.", "These further numbers aren't settled. A state at a charge of 0 isn't counted, since some of the charge is in a band. If it is counted, then by HSE06's own states, at 0 and −1, (0/−1) lies 0.16 eV inside the valence band. The energy of so spread a hole depends on the cell. At its one k-point, the perfect crystal's highest filled level lies 0.29 eV below the valence-band top, and the hole gains up to 0.08 eV by exchange with itself.", "A shallow level's depth isn't the hybrid's own, since the model takes the mass and permittivity that the study in r²SCAN used."], "on DD-RSH-CAM": ["Our DFT code then relaxed the perfect cell and two of the defect's structures in DD-RSH-CAM, on the same lattice but without dispersion forces. The perfect cell's atoms moved by up to 0.01 Å, which gained 0.00 eV, and the defect's structures were given the same moves beforehand. The valence-band top and the gap of 0.28 eV are DD-RSH-CAM's by our DFT code for the crystal's own cell, whose atoms were relaxed likewise, but on a k-mesh and with its symmetry kept. That hardly changed the gap. DD-RSH-CAM's share of exact exchange falls from 100% at short range to 3% at long range, which is the inverse of the crystal's electronic permittivity, and is half way between at 0.4 Å.", "At each structure's end our DFT code searched for a lower electronic state, with the net spin free. The atoms were held in that search, so it can miss a state that is lower only once they have moved. For the states that count it found none more than 0.03 eV lower.", "With r²SCAN+rVV10, VASP also relaxed the states that are stable or nearly so in a larger supercell, of 95 atoms whose images lie 14.9 Å apart, and corrected them likewise. That changed their energies by +0.06 eV at −1. In that cell they and the perfect crystal were last relaxed with four k-points in place of one, which by itself changed their energies by up to 0.12 eV. DD-RSH-CAM wasn't run in that cell, and its energies at those charges are given the same changes. Any other charge takes the change of the nearest one that was repeated.", "As the Fermi level rises through the gap, the defect's charge goes from 0 to −1. (0/−1) is shallow: no deeper state of its hole was found, and a hydrogen-like model with a calculated band mass of 0.13 free-electron masses binds it by under 0.01 eV. No positive state was found to be stable in the gap.", "Counting from the valence-band top, the study from r²SCAN+rVV10's energies, in HSE06's gap of 0.4 eV, has (0/−1) shallow, under 0.01 eV from the valence-band top by a hydrogen-like model.", "At a charge of −1, it has 6 Te at 3.23 to 3.26 Å, where Sb had 6 Te at 2.99 to 3.17 Å.", "In DD-RSH-CAM some of the charge is in a band at a charge of 0, so that state is left out.", "The defect's own relaxation in DD-RSH-CAM gained 0.01 eV at −1.", "These further numbers aren't settled. A state at a charge of 0 isn't counted, since some of the charge is in a band. If it is counted, then by DD-RSH-CAM's own states, at 0 and −1, (0/−1) lies 0.21 eV inside the valence band. The energy of so spread a hole depends on the cell. At its one k-point, the perfect crystal's highest filled level lies 0.30 eV below the valence-band top, and the hole gains up to 0.05 eV by exchange with itself.", "A shallow level's depth isn't the hybrid's own, since the model takes the mass and permittivity that the study in r²SCAN used."]}, "run_times": ["HSE06 single point, with a search for lower states, in our DFT code (50 atoms): 193 s on 8 vCPUs (AMD EPYC).", "HSE06 relaxation, with a search for lower states, in our DFT code, 3 runs (50 atoms): 161 to 450 s each on 8 vCPUs (AMD EPYC).", "HSE06 band edges of the host in our DFT code (5 atoms): 8 s on 16 vCPUs (AMD EPYC).", "HSE06 relaxation of the host's own cell in our DFT code (5 atoms): 22 s on 8 vCPUs (Intel Xeon).", "HSE06 band edges of the host in our DFT code (5 atoms): 18 s on 8 vCPUs (Intel Xeon).", "DD-RSH-CAM single point, with a search for lower states, in our DFT code (50 atoms): 222 s on 8 vCPUs (AMD EPYC).", "DD-RSH-CAM relaxation, with a search for lower states, in our DFT code, 3 runs (50 atoms): 157 to 437 s each on 8 vCPUs (AMD EPYC, Intel Xeon).", "DD-RSH-CAM band edges of the host in our DFT code (5 atoms): 7 s on 16 vCPUs (AMD EPYC).", "DD-RSH-CAM relaxation of the host's own cell in our DFT code (5 atoms): 43 s on 8 vCPUs (Intel Xeon).", "DD-RSH-CAM band edges of the host in our DFT code (5 atoms): 16 s on 8 vCPUs (AMD EPYC).", "HSE06 single point of a reference in our DFT code, 2 runs (1 to 2 atoms): 14 to 18 s each on 8 vCPUs (AMD EPYC, Intel Xeon).", "r²SCAN+rVV10 single point, with a search for lower states, in our DFT code, 2 runs (50 atoms): 41 to 55 s each on 8 vCPUs (AMD EPYC, Intel Xeon).", "r²SCAN+rVV10 single point of a reference in our DFT code, 2 runs (1 to 2 atoms): 4 to 5 s each on 8 vCPUs (AMD EPYC)."]}